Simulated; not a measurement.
{"material": "amorphous SiO₂/largely crystalline HfO₂ with an oxide layer of In, at 10.9×10¹⁴ cations/cm²", "family": "thinner and thicker dipole layers between amorphous silica and largely crystalline hafnia", "design": {"dopant": "In", "codopant": null, "share": 50, "cations": 12}, "added_cations_1e14_per_cm2": {"In": 10.88}, "method": "Learned potentials made this structure. NEP89 quenched the two films, and PET-MAD relaxed them, and then, with every mass set to 25 u, melted the middle of the stack at 5000 K, held it at 3200 K for 4.5 ps, cooled it to 1400 K in 9 ps and then to 100 K, and relaxed it. r²SCAN at 500 eV (PAW, Γ point, dipole correction) then relaxed it for up to 12 steps, towards 0.12 eV/Å. Atoms tagged 0 stayed where the potentials put them, and those tagged 2 moved as one body. The undoped stacks' and crystalline oxides' values were calculated beforehand in the DFT code, with the same PAW files. A threshold shift is the vacuum step of a blank, which is the same stack with a layer of HfO₂, less this stack's. The blank's layer has as many cations as this one. What HSE06 adds to the blank is taken from a blank with eight. No cell was tested for whether bonds still join the silica to the hafnia.", "check_against_measurements": "At this dose the method failed its check. With La, Al and Y, mean shifts from the blank were 0.37 V off, where predicting no shift gives 0.29, though the three came out in the measured order. From the stack with no layer, which wasn't the check's zero, they were 0.20 V off. The measured values were interpolated or scaled from other doses, and the other elements and quantities are unchecked at this one. No measured shift was compared for In.", "limits": "There is no silicon channel, gate metal or fixed charge, and the layer was put at the interface by hand. The potentials have no explicit long-range electrostatics. PET-MAD's energies favour large dipoles more than r²SCAN's do, so it probably exaggerates differences between layers. The slab's free faces can set its gap. The melt's height is fixed by an assumed volume for each oxide, which the added thickness mostly repeats.", "note": "This is one small glass. Its step scatters from glass to glass by 0.6 to 1.2 V, depending on the layer, so only the mean of many is a prediction. A state's shares are as the DFT code divides it among the atoms, and another division would give other shares.", "zero_of_the_shifts": "The blank only adds HfO₂ to HfO₂, which should shift nothing, yet its vacuum step lies 0.41 ± 0.05 V from that of the stack with no layer, for an unknown cause. So the zero of these shifts is unsure by about that much, and those from the blank were mostly more negative than the measured ones. This layer's mean shift is negative from the blank and positive from the stack with no layer, so the calculation doesn't show which way it moves a threshold.", "threshold_shift_of_all_cells_V": {"mean": -0.212, "standard_error": 0.07, "cells": 126, "mean_from_the_stack_with_no_layer": 0.197}, "r2SCAN": {"vacuum_step_hafnia_less_silica_eV": -1.879, "slab_gap_eV": 2.674, "highest_filled_state_shares": {"O": 0.96, "Si": 0.03, "Hf": 0.0, "In": 0.01}, "lowest_empty_state_shares": {"O": 0.56, "Si": 0.03, "Hf": 0.03, "In": 0.38}, "threshold_shift_V": 0.81, "largest_force_left_eV_per_angstrom": 0.366, "dopants": {"In": {"effective_coordination_number": 4.77, "oxygen_bond_angstrom": 2.116, "share_of_its_oxygens_on_Si": 0.36, "share_of_its_oxygens_on_Hf": 0.67}}, "Si_O_Si_bridges": 41, "oxygens_on_one_Si": 14, "O_O_bonds": 0}, "HSE06_on_that_structure": {"vacuum_step_hafnia_less_silica_eV": -2.006, "slab_gap_eV": 3.797}, "structure_from_the_learned_potentials": {"cell_angstrom": [10.5, 10.5, 30.0], "elements": "O O Si O Si O Si O O O O Si O Si O O Si O O O O O O Si O O O O Si O O O Si Si Si O O Si O O Si O Si O O Si Si O O Si O Si Si O Si Si O O O O O O O O O O O Si O O Si Si O O Hf Hf O O O Hf Hf O O O O Hf Hf O Hf O Hf Hf O O O O O O O Hf Hf O O O O O O O O O Hf Hf O O O Hf Hf O O Hf O Hf O O O O Hf O Hf Hf O Hf Hf O O O O O Hf O Hf O O O O O In O In O In O O O In O O In In O In O O In O O In In O O In O O In", "tags": "000011001110110101010000001100001000010110110011101011110100011001001010111221221112122122212111212211112111122112121222212221112221122212121221111111111111111111111111111111", "positions_angstrom": [[2.664, 7.051, 7.352], [5.564, 3.476, 7.823], [6.219, 0.589, 6.853], [2.446, 10.055, 8.763], [2.631, 4.398, 13.714], [7.228, 9.899, 9.879], [6.163, 3.412, 6.322], [1.375, 8.033, 5.319], [1.928, 5.819, 14.158], [7.061, 7.05, 10.005], [2.033, 3.418, 14.854], [8.824, 4.387, 7.14], [3.828, 6.885, 12.214], [6.392, 3.05, 16.331], [7.292, 1.156, 7.965], [6.807, 4.497, 11.894], [5.41, 6.345, 5.829], [4.023, 7.291, 9.634], [6.736, 7.254, 5.52], [9.717, 0.112, 9.114], [0.376, 8.959, 7.57], [8.032, 5.595, 7.82], [9.531, 3.603, 8.381], [0.558, 3.048, 8.403], [3.46, 4.846, 8.401], [6.916, 9.828, 6.118], [4.206, 0.556, 13.2], [1.724, 10.009, 13.245], [0.179, 8.973, 5.972], [4.008, 6.889, 5.135], [3.392, 2.081, 8.423], [5.607, 4.732, 5.505], [2.541, 2.904, 10.927], [7.649, 8.38, 6.31], [3.836, 6.4, 8.279], [9.908, 4.815, 6.0], [5.872, 1.86, 5.856], [2.955, 0.085, 12.298], [5.21, 6.528, 7.428], [0.625, 8.896, 10.265], [7.488, 0.772, 14.466], [7.77, 8.082, 7.921], [4.212, 7.997, 11.107], [9.604, 6.886, 9.624], [9.162, 8.438, 5.673], [3.307, 0.58, 7.801], [8.173, 6.826, 8.852], [2.49, 1.35, 11.381], [4.565, 0.03, 17.251], [0.934, 4.253, 5.894], [2.341, 3.884, 12.201], [4.21, 3.451, 8.687], [8.157, 0.628, 9.294], [5.756, 8.467, 11.513], [0.684, 9.78, 8.924], [7.184, 8.531, 10.74], [0.987, 2.714, 5.273], [4.053, 3.346, 10.343], [1.383, 4.032, 7.424], [1.86, 5.415, 5.261], [4.829, 0.07, 7.549], [1.29, 3.08, 9.86], [8.182, 1.896, 10.259], [2.594, 0.757, 6.346], [7.766, 3.491, 6.341], [4.787, 3.219, 16.605], [0.278, 0.039, 5.465], [2.464, 6.873, 5.732], [3.313, 9.32, 11.327], [0.528, 1.597, 7.654], [10.07, 7.825, 10.927], [1.073, 1.298, 6.124], [2.304, 3.499, 20.627], [10.453, 0.054, 17.18], [8.804, 5.176, 20.687], [2.359, 8.613, 24.444], [0.889, 8.616, 23.051], [9.0, 0.794, 15.098], [8.86, 8.624, 22.844], [2.361, 1.612, 24.444], [8.722, 8.415, 20.687], [7.024, 1.295, 19.933], [7.496, 4.951, 18.888], [1.214, 10.365, 24.865], [3.122, 6.178, 16.811], [2.36, 5.11, 24.442], [10.277, 3.363, 23.329], [9.932, 1.719, 19.127], [7.614, 5.115, 24.428], [3.658, 6.862, 24.814], [5.023, 6.864, 23.338], [3.385, 1.557, 20.728], [3.657, 10.363, 24.819], [7.574, 3.504, 20.982], [7.529, 6.737, 20.743], [9.743, 10.382, 21.058], [8.86, 1.614, 22.846], [9.705, 3.565, 16.648], [0.892, 5.112, 23.046], [5.021, 10.364, 23.341], [3.561, 5.18, 20.76], [2.068, 10.115, 20.722], [9.891, 8.662, 19.095], [4.92, 5.028, 19.294], [3.606, 8.618, 22.858], [5.5, 7.296, 17.175], [9.97, 6.851, 21.251], [4.811, 3.25, 21.225], [4.65, 10.449, 21.117], [6.136, 8.615, 23.045], [5.024, 3.363, 23.338], [0.791, 3.315, 19.328], [10.112, 3.328, 21.189], [6.138, 1.612, 23.052], [1.784, 8.869, 18.076], [10.279, 6.864, 23.327], [0.659, 10.268, 19.22], [8.911, 6.867, 24.796], [6.468, 10.362, 24.863], [7.613, 8.615, 24.43], [8.864, 5.116, 22.843], [3.238, 8.425, 20.791], [1.213, 3.364, 24.865], [8.909, 10.367, 24.807], [3.61, 1.611, 22.858], [2.51, 0.926, 15.887], [3.459, 8.119, 17.224], [7.085, 8.901, 19.515], [7.615, 1.613, 24.434], [10.275, 10.367, 23.331], [3.658, 3.359, 24.814], [3.276, 1.978, 17.371], [8.713, 1.737, 20.808], [6.138, 5.115, 23.044], [6.468, 3.367, 24.859], [1.216, 6.861, 24.86], [2.038, 3.589, 17.745], [8.908, 3.365, 24.8], [8.773, 5.194, 17.297], [3.61, 5.11, 22.858], [6.169, 3.33, 19.565], [0.892, 1.615, 23.049], [6.47, 6.866, 24.858], [0.355, 8.562, 15.107], [6.666, 2.08, 15.069], [2.041, 1.416, 19.009], [4.36, 10.426, 15.106], [4.254, 4.558, 14.01], [1.635, 7.784, 13.581], [10.037, 4.871, 19.067], [4.904, 5.534, 15.885], [6.932, 4.582, 16.164], [8.635, 8.461, 11.498], [3.409, 8.6, 15.309], [9.122, 1.664, 17.052], [4.341, 8.524, 19.133], [0.042, 6.116, 16.803], [1.483, 4.902, 16.176], [10.326, 8.153, 17.069], [4.56, 1.927, 19.084], [6.024, 6.974, 19.296], [7.444, 0.907, 12.89], [0.362, 7.139, 12.108], [5.466, 5.712, 12.713], [6.612, 9.979, 15.051], [8.349, 7.259, 16.86], [6.882, 8.021, 15.708], [5.669, 10.361, 19.127], [5.988, 6.698, 14.466], [4.754, 6.904, 21.26], [0.773, 0.065, 15.123], [2.346, 6.703, 20.395], [7.127, 2.396, 17.634], [7.137, 2.572, 11.795]]}, "structure_after_r2SCAN": {"cell_angstrom": [10.5, 10.5, 30.0], "elements": "O O Si O Si O Si O O O O Si O Si O O Si O O O O O O Si O O O O Si O O O Si Si Si O O Si O O Si O Si O O Si Si O O Si O Si Si O Si Si O O O O O O O O O O O Si O O Si Si O O Hf Hf O O O Hf Hf O O O O Hf Hf O Hf O Hf Hf O O O O O O O Hf Hf O O O O O O O O O Hf Hf O O O Hf Hf O O Hf O Hf O O O O Hf O Hf Hf O Hf Hf O O O O O Hf O Hf O O O O O In O In O In O O O In O O In In O In O O In O O In In O O In O O In", "tags": "000011001110110101010000001100001000010110110011101011110100011001001010111221221112122122212111212211112111122112121222212221112221122212121221111111111111111111111111111111", "positions_angstrom": [[2.664, 7.051, 7.352], [5.564, 3.476, 7.823], [6.219, 0.589, 6.853], [2.446, 10.055, 8.763], [2.612, 3.972, 13.768], [7.253, 9.848, 9.883], [6.163, 3.412, 6.322], [1.375, 8.033, 5.319], [1.796, 5.355, 14.089], [7.102, 7.022, 10.01], [2.202, 3.046, 15.076], [8.824, 4.387, 7.14], [3.753, 6.815, 12.205], [6.169, 2.63, 16.116], [7.292, 1.156, 7.965], [6.666, 4.324, 11.754], [5.41, 6.345, 5.829], [4.055, 7.227, 9.654], [6.736, 7.254, 5.52], [9.733, 0.077, 9.103], [0.376, 8.959, 7.57], [8.032, 5.595, 7.82], [9.531, 3.603, 8.381], [0.558, 3.048, 8.403], [3.46, 4.846, 8.401], [6.916, 9.828, 6.118], [3.985, 0.54, 13.189], [1.577, 9.863, 13.088], [0.179, 8.973, 5.972], [4.008, 6.889, 5.135], [3.392, 2.081, 8.423], [5.607, 4.732, 5.505], [2.507, 2.748, 10.878], [7.649, 8.38, 6.31], [3.836, 6.4, 8.279], [9.908, 4.815, 6.0], [5.872, 1.86, 5.856], [2.818, -0.022, 12.214], [5.21, 6.528, 7.428], [0.653, 8.872, 10.267], [7.298, 0.417, 14.172], [7.77, 8.082, 7.921], [4.235, 7.929, 11.115], [9.635, 6.887, 9.578], [9.162, 8.438, 5.673], [3.307, 0.58, 7.801], [8.194, 6.825, 8.837], [2.452, 1.163, 11.165], [4.645, -0.971, 16.926], [0.934, 4.253, 5.894], [2.236, 3.471, 12.293], [4.21, 3.451, 8.687], [8.177, 0.585, 9.278], [5.773, 8.375, 11.533], [0.701, 9.758, 8.926], [7.219, 8.49, 10.77], [0.987, 2.714, 5.273], [3.999, 3.323, 10.358], [1.383, 4.032, 7.424], [1.86, 5.415, 5.261], [4.829, 0.07, 7.549], [1.262, 3.06, 9.86], [8.251, 1.851, 10.245], [2.594, 0.757, 6.346], [7.766, 3.491, 6.341], [4.58, 2.75, 16.417], [0.278, 0.039, 5.465], [2.464, 6.873, 5.732], [3.335, 9.235, 11.302], [0.528, 1.597, 7.654], [10.117, 7.77, 10.906], [1.073, 1.298, 6.124], [1.925, 2.941, 20.48], [10.109, -0.425, 16.913], [8.389, 4.666, 20.454], [1.974, 8.061, 24.188], [0.503, 8.064, 22.795], [8.822, 0.433, 14.77], [8.474, 8.072, 22.588], [1.976, 1.059, 24.188], [8.442, 7.896, 20.433], [6.623, 0.766, 19.685], [7.105, 4.546, 18.647], [0.828, 9.812, 24.609], [2.994, 5.851, 16.648], [1.975, 4.557, 24.186], [9.892, 2.81, 23.073], [9.54, 1.205, 18.88], [7.228, 4.563, 24.172], [3.273, 6.31, 24.558], [4.638, 6.312, 23.083], [3.022, 1.026, 20.431], [3.272, 9.81, 24.563], [7.195, 2.966, 20.676], [7.172, 6.242, 20.595], [9.386, 9.86, 20.821], [8.475, 1.062, 22.59], [9.384, 3.137, 16.392], [0.506, 4.56, 22.79], [4.636, 9.811, 23.085], [3.158, 4.639, 20.499], [1.745, 9.663, 20.45], [9.652, 8.16, 18.858], [4.527, 4.47, 19.036], [3.22, 8.065, 22.602], [5.308, 6.838, 17.048], [9.626, 6.294, 20.99], [4.45, 2.676, 20.937], [4.304, 9.934, 20.863], [5.75, 8.063, 22.789], [4.639, 2.811, 23.082], [0.403, 2.801, 19.177], [9.723, 2.78, 20.956], [5.752, 1.06, 22.796], [1.57, 8.489, 17.842], [9.893, 6.312, 23.071], [0.352, 9.81, 18.943], [8.525, 6.315, 24.541], [6.082, 9.81, 24.607], [7.227, 8.063, 24.174], [8.478, 4.564, 22.588], [2.84, 7.88, 20.544], [0.828, 2.812, 24.609], [8.523, 9.814, 24.551], [3.224, 1.058, 22.602], [2.31, 0.411, 15.866], [3.277, 7.829, 17.002], [6.826, 8.37, 19.296], [7.23, 1.06, 24.178], [9.89, 9.814, 23.075], [3.272, 2.807, 24.558], [2.84, 1.877, 17.046], [8.32, 1.195, 20.55], [5.752, 4.563, 22.788], [6.083, 2.815, 24.604], [0.83, 6.309, 24.604], [1.68, 3.365, 17.697], [8.523, 2.813, 24.544], [8.492, 4.762, 17.085], [3.224, 4.558, 22.602], [5.773, 2.797, 19.275], [0.506, 1.063, 22.793], [6.084, 6.314, 24.602], [0.288, 8.139, 14.915], [6.511, 1.712, 14.847], [1.634, 1.034, 18.708], [4.172, 10.045, 14.931], [4.222, 4.242, 13.893], [1.762, 7.422, 13.504], [9.625, 4.338, 18.853], [4.8, 5.211, 15.742], [6.692, 4.159, 15.954], [8.686, 8.401, 11.509], [3.212, 8.177, 14.984], [8.834, 1.232, 16.78], [4.03, 7.976, 18.974], [-0.246, 5.698, 16.693], [1.335, 4.713, 16.109], [10.088, 7.735, 16.801], [4.158, 1.383, 18.704], [5.705, 6.422, 19.122], [7.159, 0.636, 12.609], [0.438, 6.989, 12.012], [5.345, 5.526, 12.6], [6.44, 9.626, 14.737], [8.124, 6.858, 16.627], [6.611, 7.779, 15.662], [5.366, 9.782, 18.931], [5.863, 6.424, 14.355], [4.358, 6.342, 21.012], [0.547, -0.337, 14.901], [1.953, 6.166, 20.15], [6.873, 1.944, 17.417], [7.011, 2.414, 11.68]]}, "run_times": ["melt and quench of 2 cells with the learned potential PET-MAD, 64 runs (174 atoms): 3,226 to 5,689 s each on 4 vCPUs (AMD EPYC, Intel Xeon).", "r²SCAN relaxation, 127 runs (174 atoms): 132 to 1,174 s each on 16 vCPUs (AMD EPYC, Intel Xeon).", "HSE06 single point, 4 runs (174 atoms): 539 to 1,012 s each on 16 vCPUs (AMD EPYC, Intel Xeon)."]}